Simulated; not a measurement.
{"formula": "SrEuTcH6", "space_group": "F-43m", "property": "magnetic ground state among collinear orders", "method": {"name": "r²SCAN", "program": "dft", "known_error": "On compounds whose moments are Eu's in our tests, it told rightly whether a magnet has a net moment or is an antiferromagnet in 40 of 65, gave a net moment to 25 of the 51 antiferromagnets, and gave moments to all 6 that have no magnetic order. Its competing phases and elements may have used any of our builds. Put on one zero, their energies agreed within 0.13 meV per atom in nine of ten, but about one magnetic run in fifty ended in another state."}, "notes": ["The moments are spins alone, and a site's is that within a sphere whose radius is about 0.4 of its atom's shortest bond.", "r²SCAN can make the volume of a compound of divalent Eu 5% too small.", "r²SCAN puts europium's filled 4f states too high, so the real gap may be much wider than r²SCAN's."], "caution": "Some of these results are doubtful; see the notes after them.", "structure": {"cell": {"a": 7.552}, "sites": [["Sr", "4a", 0, 0, 0], ["Eu", "4b", 0.5, 0.5, 0.5], ["Tc", "4c", 0.25, 0.25, 0.25], ["H", "24g", 0.0149, 0.25, 0.25]], "relaxed_in": "r²SCAN", "starting_structure": "a calculated one, made by putting other elements into a structure from the Materials Project or the Crystallography Open Database and relaxing it with the learned potential PET-OMat"}, "values": {"magnetic_order": "ferromagnetic", "kind_of_order_is_decided_in_this_method": false, "net_moment_μB_per_formula_unit": 6.0, "magnetisation_T": 0.65, "site_moments_μB": {"Eu": 6.59, "Tc": -0.35}, "list_of_orders_from_another_structure_or_filling": [{"order": "spins opposed in half of the Tc–Tc pairs at 5.33 Å, half of the Eu–Eu pairs at 5.33 Å and 3/4 of the Eu–Tc pairs at 3.26 Å", "energy_meV_per_magnetic_atom": -43}, {"order": "spins opposed in 2/3 of the Tc–Tc pairs at 5.33 Å, 2/3 of the Eu–Eu pairs at 5.33 Å and half of the Eu–Tc pairs at 3.26 Å", "energy_meV_per_magnetic_atom": -17.3}, {"order": "spins opposed in none of the Tc–Tc pairs at 5.33 Å, 2/3 of the Eu–Eu pairs at 5.33 Å and half of the Eu–Tc pairs at 3.26 Å", "energy_meV_per_magnetic_atom": -13.9}, {"order": "parallel spins", "energy_meV_per_magnetic_atom": 0}]}, "ground_state": {"method": "r²SCAN", "program": "dft", "energy_above_hull_meV_per_atom": 0}, "notes_on_the_results": {"notes": ["By their coarse meshes of k-points, the list's energies can be several meV off.", "The magnetic order is undecided, since an order that lay near or below parallel spins in rougher runs has no final run on this structure. The values are for the lowest that has one. The opposed moments on Tc are too small to count in the order's name, and over 0.5 μB they would make it ferrimagnetic.", "This is the lowest state found from six collinear starts. The list's distances and energies, per Eu, are from rougher runs with fewer k-points, on the structure to which parallel spins first relaxed. With the two compared states relaxed and with the full k-points, the best other state lies 20 meV per Eu higher. The list leaves out further states, from +83 up.", "Parallel spins gain 74 meV per Eu by a distortion that changes the crystal's symmetry, to which an opposed order led.", "A distortion to a lower symmetry strains the crystal by up to 0.6% and shifts atoms by up to 0.04 Å, which is averaged out in the structure that is given. Before that averaging, Eu has 12 H (3 at 2.64 and 9 at 2.68 Å).", "Another order, which lay 17.3 meV per Eu below parallel spins in the rougher runs, has no final run on this state's structure. So their lead may be smaller.", "The list is from before parallel spins gained 74 meV per Eu, so its differences hold much of that gain, and aren't couplings of the spins."]}}